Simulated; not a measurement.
{"formula": "C6H16ClN", "space_group": "P31c", "property": "band gap", "method": {"name": "HSE06, without phonons or spin–orbit coupling, but for the values that name the coupling", "program": "dft", "known_error": "In our tests on crystals of molecules or rare-gas atoms, HSE06's gap was 2 to 4.6 eV narrower than our G₀W₀'s and 3.8 narrower than one measured band gap, though 0.3 above one edge of absorption."}, "notes": ["HSE06's band edges were sought on its k-mesh, at points where the ground state's bands lie at or near their edges, and where its own levels pointed to a narrower gap. So a place that symmetry doesn't fix is usually taken from those bands, and is only rough.", "Coordinates of k are in the reciprocal axes of the conventional cell."], "structure": {"cell": {"a": 8.152, "c": 6.898}, "sites": [["C", "6c", 0.1387, 0.3154, 0], ["C", "6c", 0.178, 0.7017, 0.1111], ["H", "2b", "1/3", "2/3", 0.8928], ["H", "6c", 0.0011, 0.3034, 0.0272], ["H", "6c", 0.0441, 0.5705, 0.0896], ["H", "6c", 0.0526, 0.8689, 0.0456], ["H", "6c", 0.1655, 0.8335, 0.8443], ["H", "6c", 0.1988, 0.7294, 0.2667], ["N", "2b", "1/3", "2/3", 0.0455], ["Cl", "2b", "1/3", "2/3", 0.5988]], "relaxed_in": "r²SCAN+rVV10", "starting_structure": "a measured one from the Crystallography Open Database"}, "values": {"band_gap_eV": 7.12, "gap_type": "indirect", "valence_top_at": "near k = (0.65, −0.3, 0.5)", "conduction_bottom_at": "Γ", "least_direct_gap_eV": 7.35, "least_direct_gap_at": "near k = (0.3, 0, 0)", "band_gap_with_spin_orbit_eV": 7.11}, "ground_state": {"method": "r²SCAN+rVV10", "program": "dft", "energy_above_hull_meV_per_atom": 76, "band_gap_eV": 6.18, "magnetic_order": "none"}, "notes_on_the_results": {"notes": ["The gap with spin–orbit coupling is HSE06's, less the 0.01 eV that the coupling takes from the gap in r²SCAN on this structure."]}, "run_times": {"this_property": ["HSE06 single point with band energies (48 atoms, 3×3×3 k-mesh, bands at 5 k-points): 41 s on 16 vCPUs (AMD EPYC).", "r²SCAN single point (48 atoms, 36 k-points): 14 s on 4 vCPUs (Intel Xeon).", "r²SCAN single point (48 atoms, 150 k-points): 8 s on 16 vCPUs (AMD EPYC).", "r²SCAN single point with band energies, 2 runs (48 atoms, 36 k-points): 11 s (bands at 45 k-points) and 12 s (bands at 38 k-points) on 16 vCPUs (AMD EPYC).", "r²SCAN+SOC single point with band energies (48 atoms, 36 k-points, with a search for the band edges over many further k-points): 39 s on 16 vCPUs (AMD EPYC).", "Together these used 31 vCPU-minutes.", "Of these, the runs added for a study of the band edges with spin–orbit coupling (methods run: r²SCAN, r²SCAN+SOC) used 20 vCPU-minutes.", "A calculation may also rest on runs that weren't added for it."]}}